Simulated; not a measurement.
{"formula": "CaTeO4", "space_group": "P2/c", "property": "effective masses", "method": {"name": "r²SCAN without spin–orbit coupling or phonons, as the bare bands' conductivity masses, averaged over each edge's carriers at 300 K", "program": "The DFT code and BoltzTraP2 26.3.1", "known_error": "We have no test on bands as narrow as its holes', whose masses depend strongly on the functional, and whose real carriers often hop as small polarons, while in our tests the electrons' masses of 12 semiconductors were 8% off HSE06's."}, "notes": ["A carrier's mass is the harmonic mean over directions.", "The distance to the next band is the least at one k-point, among the states within 0.1 eV of the edge.", "The remaining notes are on the crystal's structure and ground state.", "The gap in r²SCAN is typically 20 to 30% too narrow, by our tests."], "structure": {"cell": {"a": 5.188, "b": 5.836, "c": 5.226, "beta": 94.05}, "sites": [["Ca", "2e", 0, 0.177, 0.25], ["Te", "2f", 0.5, 0.6588, 0.25], ["O", "4g", 0.2549, 0.1363, 0.6213], ["O", "4g", 0.3016, 0.406, 0.0548]], "relaxed_in": "r²SCAN", "starting_structure": "a guess, made by putting other elements into another crystal's structure, and relaxing or resizing it with learned potentials"}, "values": {"electron_mass_mₑ": 0.57, "electron_masses_by_direction_mₑ": {"normal to the ab plane": 0.53, "along b": 0.53, "along a": 0.66}, "electron_density_of_states_mass_mₑ": 0.55, "effective_density_of_conduction_states_at_300_K_per_cm3": 1e+19, "conduction_bottom_at": "Γ", "distance_to_the_next_conduction_band_eV": 1.89, "hole_mass_mₑ": 3.8, "hole_masses_by_direction_mₑ": {"at 16° from [101]": 2.2, "along b": 5.9, "at 16° from [10−1]": 6.0}, "hole_density_of_states_mass_mₑ": 4.1, "effective_density_of_valence_states_at_300_K_per_cm3": 2.1e+20, "valence_top_at": "Γ", "distance_to_the_next_valence_band_eV": 0.02}, "ground_state": {"method": "r²SCAN", "program": "dft", "energy_above_hull_meV_per_atom": 30, "magnetic_order": "none"}, "notes_on_the_results": {"notes": ["The remaining notes are on the crystal's structure and ground state.", "The crystal lies 30 meV per atom above another structure of this formula, one from the Materials Project in space group Pbcn."]}, "run_times": {"this_property": ["r²SCAN single point with band energies (12 atoms, 60 k-points, bands at 102 k-points): 17 s on 4 vCPUs (AMD EPYC).", "r²SCAN single point with band energies, 4 runs (12 atoms, 60 k-points): from 8 s (bands at 281 k-points) to 14 s (bands at 320 k-points) on 16 vCPUs (AMD EPYC), summing to 44 s.", "BoltzTraP2, band interpolation and Boltzmann transport (12 atoms, 5 bands, 605 irreducible k-points): 6 s on 4 vCPUs (AMD EPYC).", "Together these used 13 vCPU-minutes."]}}